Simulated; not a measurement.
{"material": "Al0.67Sc0.33N with B on 16.7% of the cation sites, as a (0001) film at +3% biaxial strain", "series": ["Wurtzites with 8 B on cation sites, in a cell of 48 formula units, as a film at +3% strain: the host changes", "Al0.67Sc0.33N with n B on cation sites, in a cell of 48 formula units, as a film at +3% strain: the number n changes", "Al0.67Sc0.33N with 8 B on cation sites, in a cell of 48 formula units, as a film: the strain changes", "Al0.67Sc0.33N with 8 X on cation sites, in a cell of 48 formula units, as a film at +3% strain: the element X changes"], "method": "Plane-wave PAW DFT in our DFT code, with static nuclei, in a neutral periodic cell of 48 formula units, Al24Sc16B8N48. Structures were searched with the learned potential PET-MAD, which also proposed the steps, and relaxed on r²SCAN+rVV10's forces at the k-point (¼, ¼, ¼). Values in r²SCAN, PBEsol and LDA are each relaxed again in that functional, on its own lattice, and HSE06's are single points on the r²SCAN+rVV10 structures. Energies, gaps and charges are taken on four k-points that include Γ, after a search for lower electronic states, which also tries spin in the main method, and in the others if the gap is narrow. A gap is between the last filled and the first empty level there, a defect's included. The smooth cutoff is centred at 570 eV, or 510 eV in HSE06. The film is a bulk cell with no surfaces, whose plane is held at this strain from the same composition's stress-free wurtzite phase (positive is tensile). Its height is free. The cations are in one fixed quasi-random arrangement. VASP 6.6.1 repeated the r²SCAN+rVV10 points at (¼, ¼, ¼) and 600 eV. Coordinations are Hoppe's effective ones, with their weighted bond lengths. The dopants' and vacancies' sites aren't searched again in the reversed state, so it can differ in energy.", "known_errors": ["The checks against measurements give mean differences, for r²SCAN+rVV10 unless another method is named. Our marks were set beforehand. A value's is in brackets, and changes between compositions or stresses have to be within 50% of their size, with 80% going the right way.", "The polarisation, against the remanent one of AlScN, AlBN, AlYN, AlGdN, GaScN and ZnMgO films: 7% off on 15 values (mark 10%); the changes are 37% off; 6 of 6 go the right way. This met our marks.", "The steepest slope of a uniform reversal's energy against its polarisation, in stress-free cells, against alloy films' coercive fields: 4.0 times as large on 9 values (mark 50%). This missed our marks. In clamped AlScN it's 6 times. Films switch by nuclei and moving walls.", "That slope's relative changes, against those of coercive fields: the changes are 39% off; 12 of 14 go the right way. This met our marks.", "Barriers have no measured values. Other dopants weren't checked, nor the effects of vacancies.", "VASP's r²SCAN+rVV10 differs by 1% on 6 barriers (of 228 meV per formula unit on average).", "In undoped crystals, on 24 barriers (of 409 meV per formula unit on average), the differences from the RPA are 3% for r²SCAN+rVV10, 4% for r²SCAN, 8% for PBEsol, 4% for LDA and 2% for HSE06.", "The free path is searched twice, the second time harder, and the lower sound one is kept. ", "Our DFT code warns that the Berry phases' mesh is coarse, but 2×2×4 k-points changed 7 polarisations by 0.2% at most.", "Another quasi-random arrangement of the dopants changed 12 uniform barriers by 4% on average, and 19 meV per formula unit at most."], "starting_state": {"r²SCAN+rVV10": {"a_A": 3.315, "c_A": 4.684, "c_over_a": 1.413, "mean_u": 0.4206, "least_and_most_buckling_of_a_column_A": [-0.08, 0.73], "volume_per_cation_site_A3": 22.28, "by_element": {"Al": {"coordination": 3.9, "bond_A": 1.913, "bader_charge_e": 2.49}, "Sc": {"coordination": 4.3, "bond_A": 2.127, "bader_charge_e": 1.9}, "B": {"coordination": 2.9, "bond_A": 1.507, "bader_charge_e": 2.25}, "N": {"coordination": 2.7, "bond_A": 1.775, "bader_charge_e": -2.26}}, "mean_stress_in_the_plane_GPa": 5.5}, "gap_eV": {"r²SCAN+rVV10": 2.28, "HSE06": 3.14}}, "uniform_reversal": {"by the layered hexagonal structure": {"motion": "Each buckled layer flattens, and buckles the other way.", "no_band_to_a_reversed_state": "In r²SCAN+rVV10 the reversed state had 5 of its 24 columns turn back. It ended with a mean buckling of 0.22 Å the reversed way, 3 columns flat, and its atoms 0.31 Å rms sideways from their sites."}}, "run_times": ["one route's r²SCAN+rVV10 relaxations and elastic bands in our DFT code, with starts and steps from PET-MAD (96 atoms): 303 s on 8 vCPUs (AMD EPYC).", "r²SCAN+rVV10 single points in our DFT code, with a search for lower electronic states and Bader charges (96 atoms): 364 s on 8 vCPUs (Intel Xeon).", "the phases, bands and saddle relaxed again in r²SCAN, in our DFT code, with steps from PET-MAD (96 atoms): 346 s on 8 vCPUs (Intel Xeon).", "r²SCAN single points in our DFT code, with a search for lower electronic states (96 atoms): 87 s on 8 vCPUs (AMD EPYC).", "the phases, bands and saddle relaxed again in PBEsol, in our DFT code, with steps from PET-MAD (96 atoms): 103 s on 8 vCPUs (AMD EPYC).", "PBEsol single points in our DFT code, with a search for lower electronic states (96 atoms): 44 s on 8 vCPUs (Intel Xeon).", "the phases, bands and saddle relaxed again in LDA, in our DFT code, with steps from PET-MAD (96 atoms): 330 s on 8 vCPUs (Intel Xeon).", "LDA single points in our DFT code, with a search for lower electronic states (96 atoms): 39 s on 8 vCPUs (Intel Xeon).", "HSE06 single points in our DFT code, with a search for lower electronic states (96 atoms): 16 s on one H100."]}